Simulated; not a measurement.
{"material": "amorphous SiO₂/largely crystalline HfO₂ with an oxide layer of 75% Tc and 25% Na", "family": "dipole layers between amorphous silica and largely crystalline hafnia", "design": {"dopant": "Na", "codopant": "Tc", "share": 75}, "added_cations_1e14_per_cm2": {"Na": 1.81, "Tc": 5.44}, "method": "Learned potentials made this structure. NEP89 quenched the two films, and PET-MAD relaxed them, and then, with every mass set to 25 u, melted the middle of the stack at 5000 K, held it at 3200 K for 4.5 ps, cooled it to 1400 K in 9 ps and then to 100 K, and relaxed it. r²SCAN at 500 eV (PAW, Γ point, dipole correction) then relaxed it for up to 12 steps, towards 0.12 eV/Å. Atoms tagged 0 stayed where the potentials put them, and those tagged 2 moved as one body. The undoped stacks' and crystalline oxides' values were calculated beforehand in the DFT code, with the same PAW files. A threshold shift is the vacuum step of a blank, which is the same stack with a layer of HfO₂, less this stack's. In trials with Tc alone, no chain of bonds joined the silica to the hafnia in 8 of 11 cells. The shift of such a cell is that of two separate faces with the oxide between them, and not of a bonded gate stack.", "check_against_measurements": "This method missed its check: for six elements, differences between mean shifts were 0.32 V off, where 0.25 was allowed and predicting no change gives 0.44. That supports a large change's direction, and not its size. The other quantities are unchecked. No measured shift was compared for Na. No measured shift was compared for Tc.", "limits": "There is no silicon channel, gate metal or fixed charge, and the layer was put at the interface by hand. The potentials have no explicit long-range electrostatics. PET-MAD's energies favour large dipoles more than r²SCAN's do, so it probably exaggerates differences between layers. The slab's free faces can set its gap. The melt's height is fixed by an assumed volume for each oxide, which the added thickness mostly repeats.", "note": "This is one small glass. Its step scatters from glass to glass by 0.6 to 1.2 V, depending on the layer, so only the mean of many is a prediction. A state's shares are as the DFT code divides it among the atoms, and another division would give other shares.", "zero_of_the_shifts": "The blank only adds HfO₂ to HfO₂, which should shift nothing, yet its vacuum step lies 0.26 ± 0.05 V from that of the stack with no layer, for an unknown cause. So the zero of these shifts is unsure by about that much, and those from the blank were mostly more negative than the measured ones.", "left_out_of_the_mean_because": "the gap was under 0.2 eV", "r2SCAN": {"vacuum_step_hafnia_less_silica_eV": -2.338, "slab_gap_eV": 0.183, "highest_filled_state_shares": {"O": 0.93, "Si": 0.06, "Hf": 0.0, "Tc": 0.0, "Na": 0.0}, "lowest_empty_state_shares": {"O": 0.49, "Si": 0.0, "Hf": 0.02, "Tc": 0.49, "Na": 0.01}, "threshold_shift_V": 0.745, "largest_force_left_eV_per_angstrom": 0.231, "dopants": {"Na": {"effective_coordination_number": 4.05, "oxygen_bond_angstrom": 2.439, "share_of_its_oxygens_on_Si": 0.22, "share_of_its_oxygens_on_Hf": 0.0}, "Tc": {"effective_coordination_number": 3.93, "oxygen_bond_angstrom": 1.714, "share_of_its_oxygens_on_Si": 0.04, "share_of_its_oxygens_on_Hf": 0.42}}, "Si_O_Si_bridges": 47, "oxygens_on_one_Si": 2, "O_O_bonds": 0}, "structure_from_the_learned_potentials": {"cell_angstrom": [10.5, 10.5, 31.0], "elements": "O O O Si O Si O Si O O O Si Si O Si O Si O O Si O O O Si Si O O O Si Si O Si O Si O Si O Si O Si O O Si O Si O O O O Si O O O O O O O O O O Si O Si O Si O O O O O Si O O O O O Hf O Hf Hf Hf Hf O O O O Hf O O Hf O O Hf O O Hf O O Hf O O O Hf O O O O Hf O Hf Hf O O O Hf O Hf O Hf O Hf O O Hf O O O O O O O O O O Hf Hf O Hf O Hf O O Hf O Tc O O Tc O O O Tc O Na O O O O Tc O O O O Na O O O Tc O O O O Tc O", "tags": "000101100101110000010110110111000110101010011011010010101100001101010001111121112211212122222212221121112121221222111212111222212112112122122112111111111111111111111111111111", "positions_angstrom": [[5.747, 2.725, 7.504], [1.735, 3.892, 5.535], [0.318, 4.396, 7.682], [6.243, 3.074, 9.012], [6.294, 5.914, 7.364], [4.279, 4.676, 10.971], [1.332, 3.895, 9.941], [0.259, 4.372, 6.054], [9.318, 0.576, 5.273], [8.213, 5.553, 12.138], [5.131, 6.697, 5.268], [9.877, 8.75, 11.135], [0.599, 5.066, 9.103], [0.745, 2.208, 11.845], [8.843, 1.992, 5.934], [10.344, 5.91, 5.651], [7.461, 5.685, 8.466], [9.013, 8.357, 5.913], [1.593, 8.544, 7.637], [6.777, 8.903, 10.88], [6.5, 4.325, 5.313], [5.731, 8.937, 9.637], [10.21, 10.12, 11.982], [5.953, 2.95, 5.915], [1.658, 7.989, 9.137], [6.489, 7.665, 11.92], [3.918, 0.04, 8.5], [9.797, 5.466, 10.043], [9.765, 5.789, 11.631], [4.294, 8.956, 8.864], [9.634, 3.344, 5.444], [9.035, 6.769, 6.115], [1.346, 0.962, 8.306], [1.463, 3.658, 11.527], [6.023, 2.208, 12.328], [6.416, 5.857, 5.734], [0.435, 8.644, 9.948], [2.049, 9.017, 6.155], [6.853, 1.805, 9.85], [10.226, 0.905, 8.337], [7.042, 6.339, 9.873], [4.352, 7.884, 7.607], [3.193, 3.701, 6.263], [1.447, 6.406, 8.972], [6.795, 6.126, 11.461], [0.735, 9.336, 5.297], [3.04, 8.506, 9.792], [5.654, 5.076, 11.969], [9.304, 1.963, 7.503], [7.077, 1.369, 11.388], [8.743, 6.346, 7.688], [9.842, 10.011, 7.61], [0.479, 4.842, 12.292], [4.4, 3.028, 5.35], [8.373, 8.805, 10.509], [3.531, 5.275, 6.744], [5.012, 3.637, 9.902], [3.706, 5.989, 10.413], [7.236, 1.981, 5.598], [2.794, 10.474, 6.262], [9.833, 9.723, 6.01], [7.792, 6.409, 5.16], [10.037, 1.171, 11.463], [8.567, 1.703, 11.96], [3.943, 6.858, 6.37], [9.829, 1.06, 9.87], [7.516, 4.09, 8.783], [10.076, 7.358, 12.015], [2.828, 7.73, 5.557], [3.059, 2.506, 7.385], [2.815, 0.906, 7.615], [6.652, 10.332, 11.646], [5.673, 0.123, 22.003], [3.44, 5.342, 18.41], [0.308, 2.476, 20.148], [7.615, 2.482, 19.856], [0.453, 5.496, 25.41], [5.255, 5.626, 16.272], [1.87, 3.821, 20.364], [0.296, 1.25, 21.772], [2.204, 8.161, 24.305], [7.452, 5.497, 25.41], [4.554, 3.024, 17.177], [9.224, 10.427, 22.102], [7.454, 6.749, 23.826], [2.284, 0.216, 21.56], [9.202, 8.16, 24.308], [5.778, 2.61, 22.181], [7.451, 4.025, 24.022], [5.699, 2.91, 24.312], [0.452, 9.276, 24.022], [9.201, 4.349, 25.837], [7.454, 0.245, 25.416], [7.45, 1.499, 23.834], [9.658, 2.137, 17.144], [0.452, 0.244, 25.416], [5.707, 9.598, 25.837], [2.202, 4.347, 25.839], [0.498, 1.356, 18.481], [2.067, 2.734, 22.124], [7.455, 9.278, 24.019], [5.726, 8.033, 22.196], [7.22, 6.606, 21.749], [6.097, 9.201, 18.191], [5.697, 1.541, 25.788], [2.696, 4.834, 15.84], [2.2, 6.789, 25.777], [0.636, 6.604, 21.641], [5.702, 6.792, 25.78], [3.951, 5.497, 25.408], [3.701, 1.648, 18.454], [3.949, 4.024, 24.02], [9.2, 9.596, 25.84], [9.204, 1.539, 25.788], [2.146, 9.23, 20.239], [0.503, 8.032, 20.223], [5.795, 9.348, 20.43], [2.2, 1.537, 25.79], [9.122, 9.104, 20.542], [5.7, 4.351, 25.834], [4.117, 1.48, 21.676], [5.566, 5.58, 21.456], [7.535, 10.437, 20.258], [2.2, 2.907, 24.315], [0.452, 6.748, 23.824], [3.952, 6.75, 23.824], [2.205, 9.595, 25.835], [7.713, 9.829, 15.99], [9.205, 6.79, 25.782], [8.014, 3.264, 15.036], [2.196, 7.961, 22.152], [0.452, 1.497, 23.833], [3.744, 2.803, 20.116], [3.953, 8.237, 20.246], [9.2, 2.909, 24.314], [4.015, 6.75, 21.709], [3.949, 1.498, 23.832], [5.705, 8.161, 24.306], [9.228, 7.581, 22.08], [3.954, 0.244, 25.415], [3.957, 9.277, 24.021], [9.161, 2.502, 22.234], [7.461, 1.356, 21.758], [0.452, 4.024, 24.022], [7.666, 4.152, 19.363], [7.57, 7.226, 16.798], [2.299, 8.387, 17.93], [7.581, 8.828, 17.333], [8.202, 5.103, 20.735], [4.602, 0.449, 19.794], [2.272, 8.68, 15.247], [4.921, 1.793, 13.732], [1.953, 2.761, 18.275], [6.462, 4.799, 14.269], [0.087, 0.006, 19.979], [2.541, 5.456, 21.459], [3.473, 1.073, 13.285], [3.065, 3.806, 11.869], [3.993, 4.704, 16.93], [0.002, 2.205, 14.523], [8.716, 4.383, 18.069], [7.378, 7.896, 20.237], [6.147, 4.628, 18.83], [1.321, 5.959, 14.389], [5.714, 0.775, 14.794], [4.648, 3.295, 14.489], [10.325, 4.635, 15.693], [9.606, 3.092, 15.628], [0.75, 10.463, 16.677], [3.618, 0.18, 16.64], [2.229, 0.253, 18.754], [8.999, 9.092, 18.335], [2.254, 9.576, 16.68], [0.342, 5.124, 20.432]]}, "structure_after_r2SCAN": {"cell_angstrom": [10.5, 10.5, 31.0], "elements": "O O O Si O Si O Si O O O Si Si O Si O Si O O Si O O O Si Si O O O Si Si O Si O Si O Si O Si O Si O O Si O Si O O O O Si O O O O O O O O O O Si O Si O Si O O O O O Si O O O O O Hf O Hf Hf Hf Hf O O O O Hf O O Hf O O Hf O O Hf O O Hf O O O Hf O O O O Hf O Hf Hf O O O Hf O Hf O Hf O Hf O O Hf O O O O O O O O O O Hf Hf O Hf O Hf O O Hf O Tc O O Tc O O O Tc O Na O O O O Tc O O O O Na O O O Tc O O O O Tc O", "tags": "000101100101110000010110110111000110101010011011010010101100001101010001111121112211212122222212221121112121221222111212111222212112112122122112111111111111111111111111111111", "positions_angstrom": [[5.747, 2.725, 7.504], [1.735, 3.892, 5.535], [0.318, 4.396, 7.682], [6.202, 3.119, 9.012], [6.294, 5.914, 7.364], [4.233, 4.701, 11.009], [1.328, 3.879, 9.93], [0.259, 4.372, 6.054], [9.318, 0.576, 5.273], [8.215, 5.534, 12.114], [5.131, 6.697, 5.268], [9.864, 8.738, 11.126], [0.613, 5.064, 9.097], [0.699, 2.193, 11.847], [8.843, 1.992, 5.934], [10.344, 5.91, 5.651], [7.461, 5.685, 8.466], [9.013, 8.357, 5.913], [1.593, 8.544, 7.637], [6.769, 8.88, 10.875], [6.5, 4.325, 5.313], [5.726, 8.92, 9.634], [10.157, 10.109, 11.984], [5.953, 2.95, 5.915], [1.66, 7.986, 9.137], [6.488, 7.646, 11.925], [3.918, 0.04, 8.5], [9.802, 5.469, 10.018], [9.758, 5.778, 11.604], [4.29, 8.957, 8.859], [9.634, 3.344, 5.444], [9.035, 6.769, 6.115], [1.346, 0.962, 8.306], [1.449, 3.624, 11.51], [5.966, 2.166, 12.394], [6.416, 5.857, 5.734], [0.437, 8.642, 9.952], [2.049, 9.017, 6.155], [6.726, 1.833, 9.878], [10.226, 0.905, 8.337], [7.027, 6.331, 9.874], [4.352, 7.884, 7.607], [3.193, 3.701, 6.263], [1.46, 6.403, 8.956], [6.788, 6.101, 11.463], [0.735, 9.336, 5.297], [3.042, 8.505, 9.788], [5.642, 5.062, 11.959], [9.304, 1.963, 7.503], [7.006, 1.356, 11.388], [8.743, 6.346, 7.688], [9.842, 10.011, 7.61], [0.459, 4.815, 12.262], [4.4, 3.028, 5.35], [8.36, 8.784, 10.499], [3.531, 5.275, 6.744], [4.968, 3.75, 9.851], [3.556, 6.018, 10.616], [7.236, 1.981, 5.598], [2.794, 10.474, 6.262], [9.833, 9.723, 6.01], [7.792, 6.409, 5.16], [9.984, 1.16, 11.46], [8.502, 1.712, 11.898], [3.943, 6.858, 6.37], [9.816, 1.037, 9.866], [7.516, 4.09, 8.783], [10.063, 7.344, 12.001], [2.828, 7.73, 5.557], [3.059, 2.506, 7.385], [2.815, 0.906, 7.615], [6.624, 10.31, 11.639], [5.489, -0.352, 21.717], [2.863, 4.664, 18.583], [0.307, 2.041, 19.796], [7.503, 2.037, 19.554], [0.273, 5.031, 25.12], [4.664, 5.557, 16.635], [1.757, 3.468, 20.157], [0.135, 0.828, 21.445], [2.024, 7.695, 24.016], [7.272, 5.032, 25.12], [4.389, 2.764, 17.055], [9.044, 9.984, 21.8], [7.274, 6.284, 23.537], [2.09, -0.238, 21.262], [9.022, 7.695, 24.019], [5.59, 2.143, 21.86], [7.271, 3.56, 23.733], [5.52, 2.444, 24.023], [0.272, 8.81, 23.733], [9.021, 3.884, 25.548], [7.274, -0.221, 25.126], [7.27, 1.033, 23.545], [9.402, 1.695, 16.914], [0.273, -0.222, 25.127], [5.527, 9.132, 25.548], [2.022, 3.882, 25.55], [0.345, 0.897, 18.132], [1.922, 2.278, 21.871], [7.275, 8.812, 23.729], [5.53, 7.564, 21.916], [7.03, 6.156, 21.464], [5.904, 8.664, 17.877], [5.517, 1.076, 25.499], [2.355, 4.438, 15.849], [2.021, 6.324, 25.488], [0.432, 6.178, 21.378], [5.522, 6.327, 25.49], [3.771, 5.031, 25.119], [3.53, 1.113, 18.088], [3.769, 3.558, 23.73], [9.02, 9.13, 25.551], [9.024, 1.074, 25.499], [1.973, 8.755, 19.962], [0.306, 7.6, 19.944], [5.606, 8.883, 20.15], [2.02, 1.072, 25.501], [8.937, 8.673, 20.248], [5.52, 3.886, 25.545], [3.921, 1.003, 21.369], [5.376, 5.135, 21.133], [7.336, 9.984, 19.949], [2.02, 2.441, 24.025], [0.272, 6.283, 23.535], [3.773, 6.284, 23.535], [2.025, 9.129, 25.546], [7.471, 9.445, 15.71], [9.025, 6.325, 25.492], [7.655, 3.198, 15.129], [2.014, 7.524, 21.857], [0.272, 1.031, 23.543], [3.46, 2.241, 19.765], [3.775, 7.751, 19.958], [9.02, 2.443, 24.024], [3.83, 6.286, 21.435], [3.769, 1.032, 23.543], [5.525, 7.695, 24.016], [9.033, 7.153, 21.805], [3.775, -0.221, 25.126], [3.777, 8.811, 23.732], [8.993, 2.056, 21.911], [7.282, 0.898, 21.462], [0.272, 3.558, 23.733], [7.608, 3.722, 19.139], [7.302, 6.777, 16.283], [2.111, 7.849, 17.723], [7.352, 8.342, 16.965], [8.068, 4.608, 20.579], [4.415, -0.051, 19.498], [2.071, 8.05, 15.058], [4.895, 2.007, 13.857], [1.823, 2.108, 17.635], [6.379, 5.167, 14.698], [-0.137, -0.411, 19.662], [2.314, 5.0, 21.386], [3.421, 1.287, 13.529], [3.052, 3.723, 11.87], [3.566, 4.34, 17.018], [-0.709, 1.724, 14.212], [8.727, 4.014, 17.92], [7.196, 7.435, 19.961], [6.124, 4.263, 18.583], [1.313, 5.779, 14.233], [5.642, 1.077, 15.033], [4.656, 3.582, 14.472], [10.238, 4.104, 15.426], [9.261, 2.72, 15.442], [0.577, 9.917, 16.407], [3.45, -0.404, 16.36], [2.058, -0.268, 18.468], [8.752, 8.526, 17.992], [2.069, 9.014, 16.449], [0.18, 4.705, 20.16]]}, "run_times": ["melt and quench of 2 cells with the learned potential PET-MAD, 64 runs (174 atoms): 2,402 to 5,936 s each on 4 vCPUs (AMD EPYC, Intel Xeon).", "r²SCAN relaxation, 128 runs (174 atoms): 200 to 1,229 s each on 16 vCPUs (AMD EPYC, Intel Xeon).", "HSE06 single point, 3 runs (174 atoms): 1,116 to 1,695 s each on 16 vCPUs (Intel Xeon)."]}